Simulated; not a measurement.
{"formula": "CeSmN2", "space_group": "R-3m", "property": "Bader charges", "method": {"name": "r²SCAN, with Bader's analysis of the density", "program": "our DFT code", "known_error": "In our tests on ten compounds of lanthanides with 4f in the core, our DFT code's charge on the lanthanide was 0.03 to 0.08 e higher than VASP's, and no other element's differed by more."}, "notes": ["A Bader charge is not an oxidation state: in a salt it's usually smaller, and in an alloy it also counts how the atoms share the space.", "Our own script averages the atoms' charges, and gives any maximum of the density on a bond between two like atoms of a non-metal or metalloid to those atoms.", "Electrons between the atoms, as in an electride, count as an atom's unless the density has a maximum there.", "The remaining notes are on the crystal's structure and ground state.", "Sm is calculated as trivalent, with its 4f electrons held in the core, so their moment and levels are left out. Its PAW file is pslibrary's, regenerated with an added f projector that was set by agreement with VASP.", "r²SCAN leaves the 4f electron of trivalent Ce at the Fermi level, which can make an insulator a metal. A partly filled 4f shell has several states in r²SCAN, and a calculation can end in one that is up to 0.1 eV per atom above the lowest.", "r²SCAN can give a metal moments that are too large, or that the real one lacks, and can choose the wrong order."], "caution": "The crystal's structure or ground state is in some doubt; see the notes after the results.", "structure": {"cell": {"a": 3.577, "c": 17.537}, "sites": [["Ce", "3a", 0, 0, 0], ["Sm", "3b", 0, 0, 0.5], ["N", "6c", 0, 0, 0.2516]], "relaxed_in": "r²SCAN", "starting_structure": "a calculated one from the Alexandria database"}, "values": {"mean_charges_e": {"Ce": 1.82, "Sm": 1.78, "N": -1.8}, "mean_basin_volumes_Å3": {"Ce": 17.7, "Sm": 16.6, "N": 15.2}}, "ground_state": {"method": "r²SCAN", "program": "our DFT code", "energy_above_hull_meV_per_atom": 0, "magnetic_order_without_the_4f_moments_of_Sm": "antiferromagnetic", "kind_of_order_is_decided_in_this_method": false}, "notes_on_the_results": {"notes": ["The remaining notes are on the crystal's structure and ground state.", "The magnetic order is undecided, since the lowest states are too close to rank with confidence."]}, "run_times": {"this_property": ["Our DFT code, r²SCAN single point with Bader charges (8 atoms, 2,000 k-points, spin-polarised): 71 s on 16 vCPUs (Intel Xeon)."]}}